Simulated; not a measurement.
{"formula": "La2MgSn2", "space_group": "P4/mbm", "property": "Mössbauer parameters", "of": {"nucleus": "119Sn"}, "method": {"name": "r²SCAN", "program": "dft", "known_error": "In our tests its isomer shifts missed 27 measured ones by 0.12 mm/s on average, and its splittings were typically a quarter off, and too large for tin(II)."}, "notes": ["The parameters are for atoms at rest. Velocities are for the γ ray of 23.87 keV. The splitting has the sign of eQVzz, for the excited level's tabulated quadrupole moment Q of −132 mb (Stone, IAEA, INDC(NDS)-0833, 2021).", "The isomer shift is against CaSnO₃ or SnO₂, from the density at the nucleus by a straight line that is fitted to the measured shifts of 27 sites. How well it ranks similar crystals hasn't been tested.", "Spin–orbit coupling is left out, which can move the gradients at and beside Sn. In our tests it moved some heavy elements' by next to nothing, and Bi's in Bi₂Se₃ by over half.", "Where the asymmetry is near 1, the signs and Vzz's axis say little."], "structure": {"cell": {"a": 7.984, "c": 4.763}, "sites": [["La", "4g", 0.1758, 0.6758, 0], ["Mg", "2b", 0, 0, 0.5], ["Sn", "4h", 0.3726, 0.8726, 0.5]], "relaxed_in": "r²SCAN", "starting_structure": "a calculated one from the Alexandria database"}, "values": {"sites": {"Sn": {"isomer_shift_mm_per_s": 1.91, "quadrupole_splitting_mm_per_s": 1.48, "Vzz_1e21_V_per_m2": -15.8, "asymmetry": 0.9, "Vzz_axis": "along c"}}}, "ground_state": {"method": "r²SCAN", "program": "dft", "energy_above_hull_meV_per_atom": 0, "magnetic_order": "none"}, "notes_on_the_results": {"notes": ["By Löwdin's projections, Sn's valence shell holds 1.41 s and 3.23 p electrons, of which the p orbital along the axis of Vzz holds 1.16 electrons, and the two across it 1.04 each on average. These counts move charge from anions to cations, so they compare only between sites with like neighbours, and to about 0.03 electron. In our tests an imbalance of under 0.2 electron followed the gradient poorly. In a few test crystals an s electron was worth about +3.6 mm/s of shift, and a p electron −0.4."]}, "run_times": {"this_property": ["r²SCAN single point with electric field gradients (10 atoms, 1,296 k-points): 19 s on 16 vCPUs (AMD EPYC).", "r²SCAN single point with electric field gradients (10 atoms, 576 k-points): 37 s on 4 vCPUs (AMD EPYC).", "r²SCAN single point (10 atoms, 300 k-points): 25 s on 4 vCPUs (AMD EPYC).", "Together these used 9.2 vCPU-minutes."]}}